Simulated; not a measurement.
{"formula": "Co2VGe", "space_group": "P6_3/mmc", "property": "relaxed structure and formation energy", "method": {"name": "r²SCAN", "program": "dft", "known_error": "On magnetic metals in our tests, it missed measured formation enthalpies by 0.08 eV per atom and volumes by 2% on average. Its competing phases and elements may have used any of our builds. Put on one zero, their energies agreed within 0.13 meV per atom in nine of ten, but about one magnetic run in fifty ended in another state."}, "notes": ["A learned potential took the relaxation's first steps, and DFT finished it. No distortion of lower symmetry was looked for, except any that an order of spins or orbitals brings, so the crystal may be unstable against one.", "The hull is built from a list of measured and predicted phases of these elements, in the same method. Most of those were relaxed by a learned potential and then loosely by DFT, which in a few left the potential's cell as it was.", "In our tests the cohesive energies of 22 transition metals missed by 0.4 eV per atom on average, and a compound carries its elements' errors in proportion.", "The states at the Fermi level are averaged over about 0.1 eV.", "r²SCAN puts the magnetic metals Cr, Fe and Co too low in energy beside many of their compounds, so one that has been made can seem unstable, most of all where that element is among its competing phases. In our tests, the formation energies of CoSb, Co₂P, Zr₂Co, HfCo₂, FeGe, FeSi and Cr₃Si lay about 0.1 to 0.2 eV per atom above measured ones, but those of Pt's alloys with Cr or Fe (CrPt₃, FePt, FePt₃ and Fe₃Pt) lay about as far below.", "r²SCAN can give a metal moments that are too large, or that the real one lacks, and can choose the wrong order."], "caution": "Some of these results are doubtful; see the notes after them.", "values": {"formation_energy_eV_per_atom": -0.118, "energy_above_hull_meV_per_atom": 163, "cohesive_energy_eV_per_atom": 4.62, "band_gap_eV": 0.0, "states_at_fermi_level_per_eV_per_atom": 0.45, "unenhanced_sommerfeld_coefficient_mJ_per_K2_per_mol_of_atoms": 1.06, "density_g_per_cm3": 8.22, "volume_Å3_per_atom": 12.19, "magnetic_order": "antiferromagnetic", "kind_of_order_is_decided_in_this_method": true, "net_moment_μB_per_formula_unit": 0.0, "dimensions_of_bonding": 3, "is_polar": false, "nearest_neighbours_Å": {"Co–Ge": 2.34, "Co–V": 2.53}, "neighbours": {"Co": "3 Ge at 2.34 Å, 4 Co (1 at 2.36 and 3 at 2.63 Å) and 4 V (3 at 2.53 and 1 at 2.57 Å)", "V": "8 Co (6 at 2.53 and 2 at 2.57 Å) and 6 Ge at 2.92 Å", "Ge": "6 Co at 2.34 Å and 6 V at 2.92 Å"}, "shortest_distances_of_other_pairs_Å": {"Ge–Ge": 3.75, "V–V": 3.87}, "lowest_mixture_of_other_formulas": [{"formula": "VCoGe", "space_group": "F-43m", "share_of_atoms": 0.75, "formation_energy_eV_per_atom": -0.375, "structure_is_from": "Alexandria"}, {"formula": "Co", "share_of_atoms": 0.25}], "energy_above_that_mixture_meV_per_atom": 163}, "structure": {"cell": {"a": 3.872, "c": 7.51}, "sites": [["Co", "4f", "1/3", "2/3", 0.5927], ["V", "2c", "1/3", "2/3", 0.25], ["Ge", "2a", 0, 0, 0]], "relaxed_in": "r²SCAN", "before_relaxation": {"source": "a calculated one from the Open Quantum Materials Database", "space_group": "P6_3/mmc", "cell": {"a": 3.89, "c": 7.541}, "sites": [["Co", "4f", "1/3", "2/3", 0.5909], ["V", "2c", "1/3", "2/3", 0.25], ["Ge", "2a", 0, 0, 0]]}}, "notes_on_the_results": {"notes": ["The formation energy is relative to ferromagnetic fcc Co (lower in r²SCAN than its usual form), bcc V and diamond Ge.", "Another structure of this formula, one from the Materials Project in space group Fm-3m, lies 125 meV per atom below the crystal. That structure has a formation energy of −0.244 eV per atom and 11.7 Å³ per atom, and is listed with 4 atoms in its primitive cell. On its own mesh of k-points, that structure's gap is zero in r²SCAN.", "In its magnetic order, a distortion strains the crystal by up to 0.3% and shifts atoms by up to 0.03 Å, which is averaged out in the structure that is given."]}, "run_times": {"relaxation_and_ground_state": ["The learned potential PET-OMat, first guess at the structure, which DFT may not use (8 atoms): 5 s on 4 vCPUs (AMD EPYC).", "r²SCAN single point (8 atoms, 108 k-points, spin-polarised): 39 s on 4 vCPUs (Intel Xeon).", "r²SCAN relaxation, 3 runs (spin-polarised): from 11 s (8 atoms, 500 k-points, 5 steps) to 36 s (16 atoms, 192 k-points, 5 steps) on 16 vCPUs (Intel Xeon), summing to 71 s.", "r²SCAN single point, 19 runs (8 atoms): from 5 s (405 k-points, light settings) to 42 s (405 k-points, spin-polarised, light settings) on 4 vCPUs, summing to 5.9 min.", "r²SCAN single point, 5 runs (16 atoms, spin-polarised): from 14 s (250 k-points, light settings) to 43 s (686 k-points) on 16 vCPUs (Intel Xeon), summing to 1.9 min.", "r²SCAN single point with band energies (16 atoms, 686 k-points, bands at 204 k-points, spin-polarised): 87 s on 16 vCPUs (Intel Xeon).", "Together these used 99 vCPU-minutes."]}}